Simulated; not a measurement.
{"formula": "ZnGa2O4", "space_group": "Fd-3m", "property": "relaxed structure and ground state", "method": {"name": "BLYP", "program": "dft", "in_general": "The crystal is relaxed with density functional theory in a plane-wave PAW code, using BLYP, a GGA functional, with spin. DFT starts from a learned potential's guess (PET-MAD or PET-OMat) where that lies near the starting structure, and from the starting structure too where the guess goes far. A few collinear magnetic orders are tried wherever a moment survives, and the relaxation keeps the starting symmetry unless such an order lowers it. All this is at 0 K, for perfectly ordered crystals, without zero-point energy, spin–orbit coupling, a Hubbard U or long-range dispersion forces."}, "values": {"volume_Å3_per_atom": 11.09, "density_g_per_cm3": 5.75, "formation_energy_eV_per_atom": -1.764, "band_gap_eV": 2.22, "least_direct_gap_eV": 2.4, "magnetic_order": "none"}, "structure": {"origin_choice": 2, "cell": {"a": 8.532}, "sites": [["Zn", "8a", 0.125, 0.125, 0.125], ["Ga", "16d", 0.5, 0.5, 0.5], ["O", "32e", 0.2618, 0.2618, 0.2618]], "relaxed_in": "BLYP", "starting_structure": "a calculated one from the Materials Project", "before_relaxation": {"space_group": "Fd-3m", "origin_choice": 2, "cell": {"a": 8.342}, "sites": [["Zn", "8a", 0.125, 0.125, 0.125], ["Ga", "16d", 0.5, 0.5, 0.5], ["O", "32e", 0.2615, 0.2615, 0.2615]]}}, "notes_on_the_results": {"notes": ["Relaxed ZnGa₂O₄: space group Fd-3m, 14 atoms in the primitive cell, 11.09 Å³ per atom, 5.75 g/cm³", "Neighbours: Zn has 4 O at 2.02 Å [ZnO₄ tetrahedron]. Ga has 6 O at 2.04 Å [GaO₆ octahedron, angles 84 to 96°]. O has 1 Zn at 2.02 Å and 3 Ga at 2.04 Å. The shortest Ga–Ga distance is 3.02 Å, Zn–Ga 3.54 Å and Zn–Zn 3.69 Å.", "Formation energy: −1.764 eV per atom, from hcp Zn (space group P6_3/mmc), α-Ga (space group Cmce) and O₂ molecules.", "Magnetism: no moments survive from a start with parallel spins.", "Band gap (BLYP): 2.22 eV, indirect, from a point near k = (0.56, 0.56, 0) to Γ. The least direct gap is 2.40 eV, at Γ. Here k is in the reciprocal axes of the conventional cell."]}, "run_times": {"this_calculation": ["BLYP single point, 2 runs (14 atoms): 2 s (6×6×6 k-mesh) and 6 s (4×4×4 k-mesh, spin-polarised) on 4 vCPUs (Intel Xeon).", "BLYP relaxation (14 atoms, 4×4×4 k-mesh, 8 steps): 9 s on 4 vCPUs (AMD EPYC).", "BLYP single point with band energies, 2 runs (14 atoms, 4×4×4 k-mesh): 3 s (bands at 9 k-points) and 5 s (bands at 33 k-points) on 4 vCPUs (Intel Xeon).", "Together these used 1.7 vCPU-minutes."]}}